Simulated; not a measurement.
{"formula": "Ni2P2Se3S3", "space_group": "P1", "property": "magnetic ordering temperature, exchange couplings and magnons", "method": {"name": "r²SCAN linear response, with a classical Monte Carlo", "program": "The DFT code and UppASD 6.0.2"}, "notes": ["The spins are turned slightly, with all the electrons free to relax, and the energy is mapped on E = −Σ J e·e over pairs of unit vectors, so a positive J favours parallel spins.", "The magnons are from linear spin-wave theory without anisotropy.", "The Curie–Weiss temperature is much rougher than an ordering temperature, and can have the wrong sign where couplings compete.", "A coupling's neighbours are the number of such pairs that an atom of its first site has, on average.", "With the same couplings, quantum spins S would have mean-field and Curie–Weiss temperatures (S + 1)/S times as large as these classical ones.", "An element's sites are numbered as they come in the structure.", "The remaining notes are on the crystal's structure and ground state.", "Without a U, the gap in r²SCAN+rVV10 of a compound with moments on an open d shell can be several times too narrow.", "r²SCAN+rVV10 can choose the wrong magnetic order, or give one to a crystal that really has none."], "caution": "Some of these results are doubtful; see the notes after them.", "structure": {"cell": {"a": 5.939, "b": 5.971, "c": 6.772, "alpha": 81.47, "beta": 73.55, "gamma": 60.52}, "sites": [["Ni", "1a", 0, 0, 0], ["Ni", "1a", 0.3332, 0.3441, 0.0014], ["P", "1a", 0.6251, 0.6572, 0.1618], ["P", "1a", 0.7108, 0.6722, 0.827], ["Se", "1a", 0.0968, 0.3228, 0.7473], ["Se", "1a", 0.2447, 0.0108, 0.2477], ["Se", "1a", 0.7422, 0.0269, 0.7486], ["S", "1a", 0.3914, 0.6734, 0.7688], ["S", "1a", 0.5988, 0.3244, 0.2279], ["S", "1a", 0.9367, 0.664, 0.2277]], "relaxed_in": "r²SCAN+rVV10", "starting_structure": "a calculated one from the Alexandria database"}, "values": {"neel_temperature_K": 120, "mean_field_temperature_K": 225, "curie_weiss_temperature_K": -156, "model_keeps_the_order": true, "magnon_bandwidth_meV": 72, "fastest_magnon_speed_km_per_s": 43, "slowest_magnon_speed_km_per_s": 5.3, "mean_spins_with_what_they_induce_μB": {"Ni1": 1.88, "Ni2": 1.88}, "chief_couplings": [{"pair": "Ni1–Ni2", "distance_Å": 3.41, "neighbours": 1, "spins": "opposed", "J_meV": 4.8}, {"pair": "Ni1–Ni2", "distance_Å": 3.45, "neighbours": 1, "spins": "parallel", "J_meV": 5.0}, {"pair": "Ni1–Ni2", "distance_Å": 3.49, "neighbours": 1, "spins": "parallel", "J_meV": 5.2}, {"pair": "Ni1–Ni2", "distance_Å": 6.8, "neighbours": 1, "spins": "opposed", "J_meV": -18.0}, {"pair": "Ni1–Ni2", "distance_Å": 6.8, "neighbours": 1, "spins": "parallel", "J_meV": 0.1}, {"pair": "Ni1–Ni2", "distance_Å": 6.89, "neighbours": 1, "spins": "opposed", "J_meV": -17.5}, {"pair": "Ni1–Ni2", "distance_Å": 6.99, "neighbours": 1, "spins": "opposed", "J_meV": -17.6}]}, "ground_state": {"method": "r²SCAN+rVV10", "program": "dft", "energy_above_hull_meV_per_atom": 5, "magnetic_order": "antiferromagnetic"}, "notes_on_the_results": {"notes": ["In this calculation it is an insulator. The moments on Se1 (0.14 μB), Se2 (0.13 μB), Se3 (0.13 μB) and S2 (0.11 μB) count as induced, and not as spins. Induced moments are by Hirshfeld's partitioning.", "All of one atom's couplings add up to: Ni1 +58.5, Ni2 +58.0 meV. In such a sum each counts as positive where it favours this order. The model fades them out between 7 and 14 Å, and each sum is of the faded ones, though the chief couplings are given whole. In the model, parallel spins lie 49 meV per spin above this order, with the structure held.", "In the model this order is stable against every small turn, so no spiral, canting or other order lies lower.", "In one direction its order has next to no stiffness, since its layers or chains are hardly coupled or since couplings cancel, and a lone layer or chain of such spins never quite orders. So the Monte Carlo's figure is only an estimate: the temperature at which the order spreads across the finite sample that was simulated, or across one of its layers. Whether and where the real crystal orders would depend on its anisotropy and on quantum fluctuations, which are left out.", "The response is on a k-mesh of 60 points, with a smearing of 0.05 eV.", "For Cr, Mn, Fe and Ni, r²SCAN's couplings are usually too strong (judging by Alaei et al., arXiv:2504.15764). Classical spins order too low, which partly hides that in the temperature."]}, "run_times": {"this_property": ["r²SCAN single point (20 atoms, 48 k-points, spin-polarised, light settings): 16 s on 16 vCPUs (Intel Xeon).", "r²SCAN single point with exchange couplings (20 atoms, 60 k-points, spin-polarised): 8.4 min on 16 vCPUs (Intel Xeon).", "UppASD, classical Heisenberg Monte Carlo temperature scan with the model's ground state and spin waves (4 spins and 230 couplings per cell, supercells of some thousands of spins): 3.0 min on 2 vCPUs (AMD EPYC).", "Together these used 2.4 vCPU-hours."]}}